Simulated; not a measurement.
{"formula": "La2Mg4NiRu", "space_group": "Amm2", "property": "orbital make-up of the electronic states", "method": {"name": "r²SCAN, with Löwdin's projections of the states", "program": "our DFT code", "known_error": "In our tests on 61 crystals, our DFT code and VASP agreed within 0.05 eV on a centre and 1 point on a share nine times in ten, but another choice of orbitals often changes a share by 10 to 60% of itself, and typically moves a centre by 0.1 eV, or by 0.3 for an early metal's d and 0.7 for a metal's p."}, "notes": ["Our DFT code projects the states on free atoms' orbitals, made orthogonal by Löwdin's method, and our own script averages over energy, so counts and shares are approximate.", "A shell's centre is the mean energy of the middle 80% of its filled states, over all its element's atoms, and its marks are the means around their 10% and 90% points. Its count includes its share of the bonds, so a formally empty shell has one too.", "Energies are from the Fermi level, and states are counted down to −12 eV, or −17 for La 5d. A shell may have gaps between its marks, so its centre is a mean and needn't be a level. Weight in a distant band can pull a mark far out, and the centre too.", "Densities of states are of both spins, and are converged to about 5%, except beside narrow peaks and in dips. Those at the Fermi level are averaged over about 0.1 eV, so beside a steep edge they take in its tail.", "The rest of the states lies in shells that aren't named, such as most elements' outer s, or in no orbital, as between the atoms. Most metals' empty p shells aren't projected on, so their neighbours' counts and shares take in part of that weight.", "The d shell of La is wide enough to take in part of the neighbours' states, so its weight in the filled states and at the Fermi level can be too high.", "The f shell of La is empty in the free atom, so its count is mixed in from other states, and its weight in the filled states and at the Fermi level depends much on the projection."], "structure": {"cell": {"a": 8.758, "b": 3.983, "c": 10.411}, "sites": [["La", "2a", 0, 0, 0], ["La", "2b", 0.5, 0, 0.1404], ["Mg", "4c", 0.1917, 0, 0.7223], ["Mg", "4c", 0.3064, 0, 0.4146], ["Ni", "2a", 0, 0, 0.3013], ["Ru", "2b", 0.5, 0, 0.8221]], "relaxed_in": "r²SCAN", "starting_structure": "a calculated one from the Open Quantum Materials Database"}, "values": {"filled_shells": {"La 5d": {"electrons_per_atom": 2.8, "centre_eV": -1.84, "lower_mark_eV": -3.6, "upper_mark_eV": -0.3}, "La 4f": {"electrons_per_atom": 0.2, "centre_eV": -1.24, "lower_mark_eV": -2.5, "upper_mark_eV": -0.2}, "Ni 3d": {"electrons_per_atom": 9.0, "centre_eV": -1.63, "lower_mark_eV": -2.2, "upper_mark_eV": -1.0}, "Ru 4d": {"electrons_per_atom": 7.8, "centre_eV": -1.67, "lower_mark_eV": -2.8, "upper_mark_eV": -0.7}}, "states_at_the_fermi_level_per_eV_per_atom": 0.63, "mean_states_per_eV_per_atom_in_ranges_from_the_fermi_level": {"−1.5 to 0 eV": 0.96, "−0.3 to 0 eV": 0.63, "0 to 0.3 eV": 0.57, "0 to 1.5 eV": 0.6}, "shares_at_the_fermi_level_percent": {"La 5d": 36, "Ru 4d": 13, "Ni 3d": 9, "La 4f": 5, "the rest": 38}, "states_at_the_fermi_level_per_eV_per_atom_of_its_element": {"La 5d": 0.91, "La 4f": 0.12, "Ni 3d": 0.44, "Ru 4d": 0.66}}, "ground_state": {"method": "r²SCAN", "program": "our DFT code", "energy_above_hull_meV_per_atom": 28, "magnetic_order": "none"}, "notes_on_the_results": {"notes": ["Within 1.5 eV of the Fermi level the density of states, per eV and atom and averaged over about 0.1 eV, is highest (2.02) at −1.45 eV. It stays above half of that from −2.23 to −1.07 eV, which reaches beyond those 1.5 eV. Within 1.5 eV of the Fermi level it is lowest (0.45) at +0.45 eV."]}, "run_times": {"this_property": ["Our DFT code, r²SCAN single point with density of states (8 atoms, 400 k-points, 2,592-point k-mesh for the density of states): 59 s on 16 vCPUs (AMD EPYC)."]}}